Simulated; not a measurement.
{"formula": "Sr2Cu2O5", "space_group": "Pbam", "property": "Raman spectrum", "method": {"name": "harmonic modes at Γ, from force constants by perturbation theory in r²SCAN", "program": "The DFT code, with our own scripts for the modes and their symmetries", "known_error": "In our tests on 8 metals, half of 23 measured Raman lines were met within 2.1%, but three were 13 to 15% off."}, "notes": ["Only a few kinds of bond are examined in naming a mode's motion, so it may also stretch others.", "The lines' areas aren't calculated.", "The k-points can move a metal's low modes far: in our tests a denser mesh raised one by half in one metal, and made a large imaginary one real in another."], "caution": "Some of these results are doubtful; see the notes after them.", "structure": {"cell": {"a": 5.481, "b": 10.898, "c": 3.695}, "sites": [["Sr", "4g", 0.2168, 0.1348, 0], ["Cu", "4h", 0.2436, 0.3783, 0.5], ["O", "2b", 0, 0, 0.5], ["O", "4g", 0.2022, 0.4027, 0], ["O", "4h", 0.0105, 0.732, 0.5]], "relaxed_in": "r²SCAN", "starting_structure": "a calculated one from the Materials Project"}, "values": {"lines_allowed_by_symmetry": 24, "strongest_line_cm-1": null, "strongest_line_percent_of_area": null, "strongest_line_efficiency_1e-9_per_cm_per_sr": null, "total_efficiency_1e-9_per_cm_per_sr": null, "lines": [{"frequency_cm-1": 87, "symmetry": "Ag", "kinetic_energy_and_motion": "Sr 67%, Cu 23%"}, {"frequency_cm-1": 90, "symmetry": "B2g", "kinetic_energy_and_motion": "Sr 62%, Cu 23%, O 15%"}, {"frequency_cm-1": 129, "symmetry": "B1g", "kinetic_energy_and_motion": "Sr 76%, Cu 23%"}, {"frequency_cm-1": 129, "symmetry": "B3g", "kinetic_energy_and_motion": "Sr 99%"}, {"frequency_cm-1": 130, "symmetry": "Ag", "kinetic_energy_and_motion": "Sr 68%, Cu 27%"}, {"frequency_cm-1": 138, "symmetry": "B1g", "kinetic_energy_and_motion": "Sr 92%"}, {"frequency_cm-1": 168, "symmetry": "B1g", "kinetic_energy_and_motion": "Cu 64%, O 22%"}, {"frequency_cm-1": 173, "symmetry": "B3g", "kinetic_energy_and_motion": "Cu 74%, O 25%"}, {"frequency_cm-1": 174, "symmetry": "B2g", "kinetic_energy_and_motion": "Cu 49%, Sr 36%"}, {"frequency_cm-1": 180, "symmetry": "Ag", "kinetic_energy_and_motion": "Cu 47%, Sr 28%, O 24%"}, {"frequency_cm-1": 215, "symmetry": "Ag", "kinetic_energy_and_motion": "O 58%, Cu 24%, Sr 19%"}, {"frequency_cm-1": 221, "symmetry": "B1g", "kinetic_energy_and_motion": "O 60%, Cu 36%"}, {"frequency_cm-1": 245, "symmetry": "Ag", "kinetic_energy_and_motion": "O 61%, Cu 22%, Sr 17%"}, {"frequency_cm-1": 271, "symmetry": "B1g", "kinetic_energy_and_motion": "O 50%, Cu 39%"}, {"frequency_cm-1": 298, "symmetry": "Ag", "kinetic_energy_and_motion": "O 77%, Cu 23%"}, {"frequency_cm-1": 331, "symmetry": "B3g", "kinetic_energy_and_motion": "O 91%"}, {"frequency_cm-1": 333, "symmetry": "Ag", "kinetic_energy_and_motion": "O 84%, Cu 15%"}, {"frequency_cm-1": 336, "symmetry": "B1g", "kinetic_energy_and_motion": "O 89%"}, {"frequency_cm-1": 344, "symmetry": "B2g", "kinetic_energy_and_motion": "O 88%"}, {"frequency_cm-1": 372, "symmetry": "B1g", "kinetic_energy_and_motion": "O 83%, Cu 16%"}, {"frequency_cm-1": 501, "symmetry": "Ag", "kinetic_energy_and_motion": "O 81%, Cu 19%; stretches Cu–O"}, {"frequency_cm-1": 523, "symmetry": "B3g", "kinetic_energy_and_motion": "O 84%, Cu 16%; stretches Cu–O"}, {"frequency_cm-1": 549, "symmetry": "B2g", "kinetic_energy_and_motion": "O 82%, Cu 18%; stretches Cu–O"}, {"frequency_cm-1": 562, "symmetry": "B1g", "kinetic_energy_and_motion": "O 91%; stretches Cu–O"}], "optical_modes_by_where_symmetry_allows_them": {"Raman": "8Ag + 8B1g + 4B2g + 4B3g", "infrared": "4B1u + 9B2u + 9B3u", "neither Raman nor infrared": "5Au"}}, "ground_state": {"method": "r²SCAN", "program": "dft", "energy_above_hull_meV_per_atom": 55, "magnetic_order": "none"}, "notes_on_the_results": {"notes": ["In r²SCAN the crystal has no gap, so any laser would be in resonance.", "A separate calculation of its harmonic spectrum, by frozen waves, found no imaginary mode at its own wavevectors.", "The remaining notes are on the crystal's structure and ground state.", "Learned potentials relaxed some other structures of this formula and put them higher, and DFT didn't calculate them, so one may still be lower.", "By the formula's charges, there are holes on its Cu or its anions, which r²SCAN may spread too far. So the real crystal may have moments or a gap, as most other salts with such holes do in our calculations."]}, "run_times": {"this_property": ["r²SCAN DFPT Γ-point phonons with their ground state (18 atoms, 420 k-points): 70 min on 16 vCPUs (AMD EPYC)."]}}